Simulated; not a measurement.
{"formula": "Sr3Mn2TiO9", "space_group": "P-3m1", "property": "band gap and magnetic moments under pressure", "method": {"name": "r²SCAN+U (U = 1.7 eV on Mn and 1.4 eV on Ti), from cells of slightly less and more volume with the shape and atoms relaxed, at 0 K", "program": "dft", "known_error": "In our tests of r²SCAN on nine mostly stiff crystals without moments, the gap's dE/d ln V was on average 1.0 eV from the measured one and its dE/dP 7 meV per GPa, though a soft crystal's error per GPa can be many times that, and those tests say nothing of a magnet's slopes."}, "notes": ["The remaining notes are on the crystal's structure and ground state.", "In our tests on oxides, the gap in r²SCAN with a U missed measured ones by 0.5 eV on average, and was about as often too wide as too narrow.", "r²SCAN+U can choose the wrong magnetic order, or give one to a crystal that really has none."], "values": {"gap_slope_with_pressure_meV_per_GPa": 30.4, "gap_slope_with_log_volume_eV": -5.73, "least_direct_gap_slope_with_log_volume_eV": -6.03, "log_moment_slope_with_log_volume": 0.47, "hydrostatic_bulk_modulus_GPa": 188}, "structure": {"cell": {"a": 5.42, "c": 6.64}, "sites": [["Sr", "1a", 0, 0, 0], ["Sr", "2d", "1/3", "2/3", 0.3279], ["Mn", "2d", "1/3", "2/3", 0.8353], ["Ti", "1b", 0, 0, 0.5], ["O", "3e", 0.5, 0, 0], ["O", "6i", 0.1694, 0.8306, 0.6698]], "relaxed_in": "r²SCAN+U (U = 1.7 eV on Mn and 1.4 eV on Ti)", "starting_structure": "a calculated one from the Alexandria database"}, "ground_state": {"method": "r²SCAN+U", "program": "dft", "energy_above_hull_meV_per_atom": 11, "band_gap_eV": 1.64, "magnetic_order": "antiferromagnetic"}, "notes_on_the_results": {"notes": ["With 2% less and more volume (steps of 0.02 in ln V), and the shape and atoms relaxed, in the same magnetic order, the pressure changes by +3.94 and −3.60 GPa, which is a bulk modulus of 188 GPa. Each 1% of volume changes a by 0.33% and c by 0.33%.", "The r²SCAN+U gap changes by +116 meV when squeezed and by −113 meV when stretched, so dE/d ln V is −5.73 eV and dE/dP is 30.4 meV per GPa.", "The least direct gap changes by +122 meV when squeezed and by −119 meV when stretched, so its dE/d ln V is −6.03 eV and its dE/dP is 32.0 meV per GPa.", "The integral of the spin density's size, which is 0.43 μB per atom, changes by −0.90% when squeezed and by +0.97% when stretched, so d ln m/d ln V is 0.47."]}, "run_times": {"this_property": ["r²SCAN+U relaxation in a fixed cell, 5 runs (15 atoms, 288 k-points, spin-polarised): from 15 s (1 step) to 35 s (5 steps) on 16 vCPUs (AMD EPYC), summing to 1.7 min.", "r²SCAN+U single point with band energies, 3 runs (15 atoms, 288 k-points, spin-polarised): from 15 s (bands at 45 k-points) to 16 s (bands at 25 k-points) on 16 vCPUs (AMD EPYC), summing to 46 s.", "Together these used 40 vCPU-minutes."]}}